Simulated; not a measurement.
{"formula": "KCa2TcN4", "space_group": "Pmn2_1", "property": "refractive index and optical absorption", "method": {"name": "r²SCAN by independent particles, moved to HSE06's gap, without excitons, local fields, phonons or spin–orbit coupling", "program": "dft", "known_error": "In our tests on 54 crystals with direct gaps over 1.2 eV, it missed the refractive index measured below the gap by 3% on average, while Abbe numbers were about a quarter too high, and absorption near the edge was often only half the measured."}, "notes": ["The onsets share the error of HSE06's gap. In our tests on 150 semiconductors to which it gave 1 to 4 eV, HSE06 missed the measured gap by 0.3 eV on average, and was up to about 1 eV too narrow in ionic ones.", "Coordinates of k are in the reciprocal axes of the conventional cell.", "The remaining notes are on the crystal's structure and ground state.", "One of its competing phases is an azide, and r²SCAN makes azides too stable beside N₂. So an azide can seem stable though the real one would release energy by giving off N₂.", "The gap in r²SCAN is typically 20 to 30% too narrow, by our tests."], "values": {"refractive_index_at_long_wavelengths": 2.28, "electronic_permittivity": 5.2, "refractive_index_at_589_nm": 2.43, "refractive_index_at_589_nm_by_polarisation": {"along a": 2.46, "along b": 2.43, "along c": 2.4}, "birefringence_at_long_wavelengths": 0.044, "birefringence_at_589_nm": 0.057, "abbe_number": 11, "onset_of_direct_absorption_at_1_per_μm_eV": 3.49, "onset_above_band_gap_eV": 0.14, "onset_of_direct_absorption_at_10_per_μm_eV": 3.57, "direct_absorption_at_589_nm_per_μm": 0, "efficiency_of_an_ideal_solar_cell_0.5_μm_thick_by_direct_absorption_percent": 1.2}, "structure": {"cell": {"a": 8.42, "b": 5.829, "c": 5.627}, "sites": [["K", "2a", 0, 0.2173, 0], ["Ca", "4b", 0.248, 0.2962, 0.4872], ["Tc", "2a", 0, 0.8037, 0.4608], ["N", "2a", 0, 0.1092, 0.5103], ["N", "2a", 0, 0.7614, 0.1447], ["N", "4b", 0.1813, 0.6793, 0.5788]], "relaxed_in": "r²SCAN", "starting_structure": "a calculated one from the Alexandria database"}, "ground_state": {"method": "r²SCAN", "program": "dft", "energy_above_hull_meV_per_atom": 0, "magnetic_order": "none"}, "notes_on_the_results": {"notes": ["Every transition is moved up by 0.74 eV, which makes the least direct gap 3.49 eV, as in HSE06. The band gap in HSE06 is 3.35 eV, and without phonons nothing is absorbed between the two.", "The transition across r²SCAN's least direct gap, at the zone-boundary point k = (0.5, 0.5, 0.5), is weak: its Kane energy 2|p|²/m is 0.14 eV, as a mean over polarisations (0.15 along a, 0.05 along b and 0.22 along c). Several states lie at each end, and the Kane energy is summed over those at one end. The first transition at that point whose mean Kane energy is 1 eV or more lies 0.35 eV higher. But absorption is strong just above that gap, so the transition across the least direct gap doesn't describe the edge.", "The polarisations' onsets lie close together: their spread, from where one reaches 1 per μm to where all do, is 0.01 eV.", "Up to 10 eV, the mean ε₂, smoothed by 0.1 eV, has peaks of 10 at 3.9 eV, 5.9 at 5.2 eV, 9.1 at 7.2 eV and 4.4 at 8.8 eV."]}, "run_times": {"this_property": ["HSE06 single point (16 atoms, 32 k-points): 22 s on 16 vCPUs (Intel Xeon).", "r²SCAN single point with independent-particle optics (16 atoms, 72 k-points, 36-point k-mesh for the optics, 150 bands, k·p interpolation between the k-points): 1.9 min on 4 vCPUs (Intel Xeon).", "r²SCAN single point with independent-particle optics (16 atoms, 72 k-points, 1 k-point for the optics, 58 empty bands): 64 s on 4 vCPUs (Intel Xeon).", "Together these used 18 vCPU-minutes."]}}